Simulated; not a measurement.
{"formula": "C12H7Cl4NO2S", "space_group": "P-1", "property": "Bader charges", "method": {"name": "r²SCAN+rVV10, with Bader's analysis of the density", "program": "our DFT code", "known_error": "In our tests on over 100 crystals, our DFT code's and VASP's mean charges of an element differed by 0.01 e in the median, and by about 0.3 e at most, in perchlorates, where our DFT code's match a calculation with all the electrons."}, "notes": ["Sites are numbered by element in the order of the structure's list, and are given only where an element's atoms differ by 0.05 e or more.", "A Bader charge is not an oxidation state: in a salt it's usually smaller, and in an alloy it also counts how the atoms share the space.", "Our own script averages the atoms' charges, and gives any maximum of the density on a bond between two like atoms of a non-metal or metalloid to those atoms.", "The remaining notes are on the crystal's structure and ground state.", "In a crystal of molecules, the gap in r²SCAN+rVV10 was typically 35 to 45% narrower than by G₀W₀ in our tests."], "structure": {"cell": {"a": 8.045, "b": 9.056, "c": 10.142, "alpha": 85.92, "beta": 78.71, "gamma": 74.59}, "sites": [["C", "2i", 0.0379, 0.3341, 0.1561], ["C", "2i", 0.0515, 0.2986, 0.0227], ["C", "2i", 0.0955, 0.6964, 0.0316], ["C", "2i", 0.1266, 0.6248, 0.7634], ["C", "2i", 0.241, 0.0456, 0.5415], ["C", "2i", 0.2376, 0.9661, 0.4303], ["C", "2i", 0.2595, 0.6539, 0.9499], ["C", "2i", 0.2771, 0.6175, 0.8159], ["C", "2i", 0.3201, 0.1653, 0.5314], ["C", "2i", 0.3194, 0.0108, 0.3062], ["C", "2i", 0.4027, 0.2055, 0.4048], ["C", "2i", 0.4047, 0.1272, 0.2908], ["H", "2i", 0.0827, 0.723, 0.136], ["H", "2i", 0.1535, 0.3315, 0.1963], ["H", "2i", 0.1744, 0.8734, 0.4401], ["H", "2i", 0.3191, 0.2259, 0.6199], ["H", "2i", 0.3762, 0.6449, 0.991], ["H", "2i", 0.4698, 0.1553, 0.1922], ["H", "2i", 0.4975, 0.3599, 0.4907], ["O", "2i", 0.3888, 0.4473, 0.1898], ["O", "2i", 0.5005, 0.4117, 0.6599], ["N", "2i", 0.4858, 0.3244, 0.4002], ["S", "2i", 0.4912, 0.5523, 0.7228], ["Cl", "2i", 0.1357, 0.5863, 0.5971], ["Cl", "2i", 0.141, 0.9943, 0.699], ["Cl", "2i", 0.2579, 0.2491, 0.9242], ["Cl", "2i", 0.3139, 0.9184, 0.1639]], "relaxed_in": "r²SCAN+rVV10", "starting_structure": "a measured one from the Crystallography Open Database"}, "values": {"mean_charges_e": {"C": 0.06, "H": 0.17, "O": -1.38, "N": -1.5, "S": 3.22, "Cl": -0.23}, "charges_of_unlike_sites_e": {"C1": 0.07, "C2": 0.06, "C3": 0.04, "C4": 0.09, "C5": 0.05, "C6": 0.06, "C7": 0.01, "C8": -0.16, "C9": 0.04, "C10": 0.06, "C11": 0.4, "C12": 0.04, "H1": 0.1, "H2": 0.13, "H3": 0.1, "H4": 0.1, "H5": 0.12, "H6": 0.09, "H7": 0.52}, "mean_basin_volumes_Å3": {"C": 10.1, "H": 5.6, "O": 17.5, "N": 13.2, "S": 5.6, "Cl": 30.0}}, "ground_state": {"method": "r²SCAN+rVV10", "program": "our DFT code", "energy_above_hull_meV_per_atom": 282, "magnetic_order": "none"}, "notes_on_the_results": {"notes": ["The basins leave out 4% of the cell, where the density is under 0.001 electrons per bohr³.", "The remaining notes are on the crystal's structure and ground state.", "Its volume ends 6% smaller than in the measured structure from which it began. The calculation leaves out thermal and zero-point expansion."]}, "run_times": {"this_property": ["Our DFT code, r²SCAN+rVV10 single point with Bader charges (54 atoms, 60 k-points): 87 s on 16 vCPUs (Intel Xeon)."]}}